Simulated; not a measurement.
{"series": "Light atoms in amorphous Co₅₀Ta₅₀", "what_changes": "the guest", "about": "These values are gathered from the members' own records, and the series may have further members that aren't given here. A pair of members is compared in the methods that have both. The methods disagree on it if two put it in opposite orders, each by more than any stated margin, and it's otherwise too close to tell if one is within that margin. Signs are counted likewise. A percentage is null where the mean size is within the margin. Agreement between methods doesn't show that they're right.", "quantities": [{"quantity": "the solution energy at a cell's lowest site, from the element's gas (or diamond, or α-boron), in eV", "methods_and_checks": ["Plane-wave PAW DFT in VASP 6.6.1, as means over periodic cells of 100 to 120 atoms that learned potentials quenched. The learned potential PET-MAD-S 1.6 mapped the guest's sites and hops. PBEsol chose among them, and relaxed the lowest site and the highest saddle. r²SCAN and RPBE are single points on those structures, scaled to their own volumes of the host, and may themselves prefer others. r²SCAN overstates this host's moments. No value includes vibrations, and the search can miss a lower site or chain. Between the cells of one glass, the activation energy of diffusion has a standard deviation of about 15%. The solution energy's is 0.06 eV for H in alloys and 0.2 eV in nitrides and carbides (of a typical 0.4 eV), 0.2 to 0.3 eV for N, O and F (about 10%), 0.3 to 0.4 eV for B, C and Cl (35 to 50%), and 0.2, 0.45 and 0.7 eV for He, S and Ar (about 20%). Br's is 0.7 eV, as large as its typical value. A smaller difference between two hosts may be chance. This sort of case hasn't been checked against measurements. For H in metallic glasses, the same calculation mostly gave barriers that were too high, by 30 to 80%, and too low a D."], "members": [{"member": "O"}, {"member": "F"}]}, {"quantity": "the activation energy of permeation: the highest saddle on the lowest endless chain, from the element's gas (or diamond, or α-boron), in eV", "methods_and_checks": ["Plane-wave PAW DFT in VASP 6.6.1, as means over periodic cells of 100 to 120 atoms that learned potentials quenched. The learned potential PET-MAD-S 1.6 mapped the guest's sites and hops. PBEsol chose among them, and relaxed the lowest site and the highest saddle. r²SCAN and RPBE are single points on those structures, scaled to their own volumes of the host, and may themselves prefer others. r²SCAN overstates this host's moments. No value includes vibrations, and the search can miss a lower site or chain. Between the cells of one glass, the activation energy of diffusion has a standard deviation of about 15%. The solution energy's is 0.06 eV for H in alloys and 0.2 eV in nitrides and carbides (of a typical 0.4 eV), 0.2 to 0.3 eV for N, O and F (about 10%), 0.3 to 0.4 eV for B, C and Cl (35 to 50%), and 0.2, 0.45 and 0.7 eV for He, S and Ar (about 20%). Br's is 0.7 eV, as large as its typical value. A smaller difference between two hosts may be chance. This sort of case hasn't been checked against measurements. For H in metallic glasses, the same calculation mostly gave barriers that were too high, by 30 to 80%, and too low a D."], "members": [{"member": "O"}, {"member": "F"}]}, {"quantity": "the activation energy of diffusion: the highest saddle on the lowest endless chain, over the lowest site, in eV", "methods_and_checks": ["Plane-wave PAW DFT in VASP 6.6.1, as means over periodic cells of 100 to 120 atoms that learned potentials quenched. The learned potential PET-MAD-S 1.6 mapped the guest's sites and hops. PBEsol chose among them, and relaxed the lowest site and the highest saddle. r²SCAN and RPBE are single points on those structures, scaled to their own volumes of the host, and may themselves prefer others. r²SCAN overstates this host's moments. No value includes vibrations, and the search can miss a lower site or chain. Between the cells of one glass, the activation energy of diffusion has a standard deviation of about 15%. The solution energy's is 0.06 eV for H in alloys and 0.2 eV in nitrides and carbides (of a typical 0.4 eV), 0.2 to 0.3 eV for N, O and F (about 10%), 0.3 to 0.4 eV for B, C and Cl (35 to 50%), and 0.2, 0.45 and 0.7 eV for He, S and Ar (about 20%). Br's is 0.7 eV, as large as its typical value. A smaller difference between two hosts may be chance. This sort of case hasn't been checked against measurements. For H in metallic glasses, the same calculation mostly gave barriers that were too high, by 30 to 80%, and too low a D."], "members": [{"member": "O"}, {"member": "F"}]}]}